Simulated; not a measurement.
{"formula": "GeSe2", "space_group": "I-42d", "property": "orbital make-up of the electronic states", "method": {"name": "r²SCAN+rVV10, with Löwdin's projections of the states", "program": "our DFT code", "known_error": "In our tests on 61 crystals, our DFT code and VASP agreed within 0.05 eV on a centre and 1 point on a share nine times in ten, but another choice of orbitals often changes a share by 10 to 60% of itself, and typically moves a centre by 0.1 eV, or by 0.3 for an early metal's d and 0.7 for a metal's p."}, "notes": ["Our DFT code projects the states on free atoms' orbitals, made orthogonal by Löwdin's method, and our own script averages over energy, so counts and shares are approximate.", "A shell's centre is the mean energy of the middle 80% of its filled states, over all its element's atoms, and its marks are the means around their 10% and 90% points. Its count includes its share of the bonds, so a formally empty shell has one too.", "Energies are from the valence-band top, and states are counted down to −17 eV. A shell may have gaps between its marks, so its centre is a mean and needn't be a level. Weight in a distant band can pull a mark far out, and the centre too.", "The shares of the highest filled and the lowest empty state are means over any states that are degenerate with them. Those within 0.3 eV can differ, since a flatter band nearby can outweigh that state.", "The rest of the states lies in shells that aren't named, such as most elements' outer s, or in no orbital, as between the atoms.", "These states are calculated without spin–orbit coupling, which would split Se 4p.", "The remaining notes are on the crystal's structure and ground state.", "The gap in r²SCAN+rVV10 is typically 20 to 30% too narrow, by our tests."], "values": {"filled_shells": {"Ge 4s": {"electrons_per_atom": 1.3, "centre_eV": -9.53, "lower_mark_eV": -14.3, "upper_mark_eV": -6.2}, "Ge 4p": {"electrons_per_atom": 2.3, "centre_eV": null, "lower_mark_eV": null, "upper_mark_eV": -2.1}, "Se 4p": {"electrons_per_atom": 4.3, "centre_eV": -2.29, "lower_mark_eV": -5.8, "upper_mark_eV": -0.4}}, "shares_within_0.3_eV_of_the_valence_band_top_percent": {"Se 4p": 96, "Ge 4p": 1, "the rest": 2}, "shares_within_0.3_eV_of_the_conduction_band_bottom_percent": {"Se 4p": 56, "Ge 4s": 31, "Ge 4p": 6, "the rest": 7}, "shares_of_the_highest_filled_state_percent": {"Se 4p": 98, "the rest": 2}, "shares_of_the_lowest_empty_state_percent": {"Se 4p": 57, "Ge 4s": 33, "Ge 4p": 4, "the rest": 6}}, "structure": {"cell": {"a": 5.798, "c": 9.629}, "sites": [["Ge", "4a", 0, 0, 0], ["Se", "8d", 0.2474, 0.25, 0.125]], "relaxed_in": "r²SCAN+rVV10", "starting_structure": "a calculated one from the Materials Project"}, "ground_state": {"method": "r²SCAN+rVV10", "program": "our DFT code", "energy_above_hull_meV_per_atom": 0, "magnetic_order": "none"}, "notes_on_the_results": {"notes": ["Part of Ge 4p lies far down, among the s bands, which pull its lower mark down to −13.0 eV, and can pull its centre too, which comes out at −5.41 eV, so neither is given as a value."]}, "run_times": {"this_property": ["Our DFT code, r²SCAN+rVV10 single point with density of states (6 atoms, 5×5×5 k-mesh, 12×12×12 k-mesh for the density of states): 20 s on 16 vCPUs (AMD EPYC)."]}}